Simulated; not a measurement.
{"formula": "Ag4MgMo2Te8O24", "space_group": "P1", "property": "refractive index and optical absorption", "method": {"name": "r²SCAN+U by independent particles, moved to HSE06's gap, without excitons, local fields, phonons or spin–orbit coupling", "program": "dft", "known_error": "We have no test on magnets, and in our tests on 54 other crystals with direct gaps over 1.2 eV, it missed the refractive index measured below the gap by 3% on average."}, "notes": ["In a magnet one shift for all transitions is crude, and those within an ion's own shell, which colour many such crystals, are missing. If p, d or f levels of Te form a band edge, spin–orbit coupling mixes them, which can brighten a weak or forbidden transition, though not one that parity forbids, and can shrink the spread between polarisations.", "Spin–orbit coupling, which is left out, may change the gap and this spectrum.", "The onsets share the error of HSE06's gap. In our one test on a magnet of a 4d or 5d metal HSE06's gap was about 2 eV wider than the measured one, and in 44 magnetic insulators of 3d metals it missed by 0.7 eV on average.", "Coordinates of k are in the reciprocal axes of the conventional cell.", "The remaining notes are on the crystal's structure and ground state.", "The gap in r²SCAN+U may be too narrow, but a U on Mo or W can also open a gap in a crystal that is really a metal.", "r²SCAN+U can choose the wrong magnetic order, or give one to a crystal that really has none.", "A U can give moments to a compound with one d electron that really has none, as it does the metal SrVO₃, and VO₂, whose ions really pair."], "caution": "Some of these results are doubtful; see the notes after them.", "structure": {"cell": {"a": 5.593, "b": 9.311, "c": 11.802, "alpha": 102.3, "beta": 91.32, "gamma": 107.86}, "sites": [["Ag", "1a", 0, 0, 0], ["Ag", "1a", -0.035, 0.8591, 0.5484], ["Ag", "1a", 0.4496, 0.8612, 0.0236], ["Ag", "1a", 0.5051, 0.93, 0.2659], ["Mg", "1a", 0.5237, 0.0215, 0.5525], ["Mo", "1a", 0.3335, 0.4331, 0.0196], ["Mo", "1a", 0.6649, 0.4451, 0.5454], ["Te", "1a", 0.0693, 0.2704, 0.6857], ["Te", "1a", 0.1833, 0.1419, 0.375], ["Te", "1a", 0.3279, 0.6238, 0.3762], ["Te", "1a", 0.4877, 0.1258, 0.8365], ["Te", "1a", 0.4985, 0.7548, 0.7224], ["Te", "1a", 0.7065, 0.2663, 0.1892], ["Te", "1a", 0.8446, 0.721, 0.1839], ["Te", "1a", 0.9117, 0.6001, 0.8726], ["O", "1a", 0.0077, 0.7324, 0.0289], ["O", "1a", 0.1043, 0.4001, 0.1154], ["O", "1a", 0.1375, 0.4812, 0.9012], ["O", "1a", 0.2117, 0.95, 0.3892], ["O", "1a", 0.2518, 0.2126, 0.9231], ["O", "1a", 0.3031, 0.9263, 0.8502], ["O", "1a", 0.3352, 0.1092, 0.6841], ["O", "1a", 0.3385, 0.4143, 0.6412], ["O", "1a", 0.3733, 0.1508, 0.2328], ["O", "1a", 0.3628, 0.7743, 0.5134], ["O", "1a", 0.4097, 0.4635, 0.4229], ["O", "1a", 0.4903, 0.2173, 0.4783], ["O", "1a", 0.5181, 0.6589, 0.0984], ["O", "1a", 0.5988, 0.4158, 0.1406], ["O", "1a", 0.63, 0.4583, 0.9118], ["O", "1a", 0.6702, 0.1245, 0.0497], ["O", "1a", 0.6612, 0.729, 0.3414], ["O", "1a", 0.6749, 0.7676, 0.8651], ["O", "1a", 0.6751, 0.9529, 0.6976], ["O", "1a", 0.7335, 0.664, 0.6364], ["O", "1a", 0.8395, 0.3941, 0.6731], ["O", "1a", 0.8726, 0.9313, 0.2], ["O", "1a", 0.9051, 0.4787, 0.4569], ["O", "1a", 0.9245, 0.1282, 0.5377]], "relaxed_in": "r²SCAN+U (U = 2.7 eV on Mo)", "starting_structure": "a calculated one from the Materials Project"}, "values": {"refractive_index_at_long_wavelengths": 2.24, "electronic_permittivity": 5.02, "refractive_index_at_589_nm": 2.35, "refractive_index_at_589_nm_by_polarisation": {"at 39° from a": 2.28, "at 25° from b": 2.34, "at 43° from c": 2.44}, "birefringence_at_long_wavelengths": 0.143, "birefringence_at_589_nm": 0.159, "abbe_number": null, "onset_of_direct_absorption_at_1_per_μm_eV": 2.98, "onset_above_band_gap_eV": 0.54, "onset_of_direct_absorption_at_10_per_μm_eV": 3.83, "direct_absorption_at_589_nm_per_μm": 0, "efficiency_of_an_ideal_solar_cell_0.5_μm_thick_by_direct_absorption_percent": 6.5}, "ground_state": {"method": "r²SCAN+U", "program": "dft", "energy_above_hull_meV_per_atom": 60, "magnetic_order": "ferrimagnetic", "kind_of_order_is_decided_in_this_method": false}, "notes_on_the_results": {"notes": ["Every transition is moved up by 0.56 eV, which makes the least direct gap 2.50 eV, as in HSE06. The band gap in HSE06 is 2.45 eV, and without a phonon or the flip of a spin nothing is absorbed between the two.", "The transition across r²SCAN+U's least direct gap, at the zone-boundary point k = (0, 0.5, 0), is forbidden or nearly so: its Kane energy 2|p|²/m is under 0.01 eV. The first transition at that point whose mean Kane energy is 1 eV or more lies 2.12 eV higher.", "Direct absorption that is under 1 per μm, but can still matter in a thick piece, begins at the least direct gap of 2.50 eV.", "Some polarisation reaches 1 per μm at 2.64 eV, and at 3.08 eV all of them do, a spread of 0.44 eV. The first polarisation lies at 11° from a and the last at 54° from c, 63° apart. In between, the strongest absorption falls back to 0.70 per μm, at 2.74 eV.", "Up to 9 eV, the mean ε₂, smoothed by 0.1 eV, has a peak of 5.9 at 6.0 eV.", "The mean index rises by 0.1101 from 656 to 486 nm, for an Abbe number of 12.3, which doesn't count, since the crystal absorbs at or near those wavelengths.", "Sunlight (AM1.5G) offers 6.8 mA/cm² above the band gap of 2.45 eV, of which a film 500 nm thick on a mirror, with no reflection at its front, absorbs 3.3. With only the radiative loss of a perfect absorber with that gap, a film's efficiency would be 6.5%.", "HSE06 can hold up moments and open a false gap in a compound of a 4d or 5d metal that is really a metal, as many ruthenates and molybdates are.", "The remaining notes are on the crystal's structure and ground state.", "The crystal's relaxation moved far from the starting structure.", "Started from a learned potential's guess instead, DFT relaxes the crystal into another form, with space group P1 and 14.73 Å³ per atom, which is 9 meV per atom lower, and which the energy above the hull doesn't count.", "Its opposed Mo moments are equal, as in an antiferromagnet, and it counts as ferrimagnetic only because no symmetry relates their sites."]}, "run_times": {"this_property": ["HSE06 single point with band energies (39 atoms, 18 k-points, bands at 7 k-points, spin-polarised): 3.7 min on 32 vCPUs (Intel Xeon).", "r²SCAN+U single point with independent-particle optics (39 atoms, 80 k-points, 40-point k-mesh for the optics, 323 bands, k·p interpolation between the k-points, spin-polarised): 11 min on 16 vCPUs (Intel Xeon).", "r²SCAN+U single point with independent-particle optics (39 atoms, 80 k-points, 1 k-point for the optics, 66 empty bands, spin-polarised): 10 min on 16 vCPUs (Intel Xeon).", "Together these used 7.5 vCPU-hours."]}}